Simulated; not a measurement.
{"formula": "Y4Co2In5", "space_group": "P2/m", "property": "orbital make-up of the electronic states", "method": {"name": "r²SCAN, with Löwdin's projections of the states", "program": "our DFT code", "known_error": "In our tests on 61 crystals, our DFT code and VASP agreed within 0.05 eV on a centre and 1 point on a share nine times in ten, but another choice of orbitals often changes a share by 10 to 60% of itself, and typically moves a centre by 0.1 eV, or by 0.3 for an early metal's d and 0.7 for a metal's p."}, "notes": ["Our DFT code projects the states on free atoms' orbitals, made orthogonal by Löwdin's method, and our own script averages over energy, so counts and shares are approximate.", "A shell's centre is the mean energy of the middle 80% of its filled states, over all its element's atoms, and its marks are the means around their 10% and 90% points. Its count includes its share of the bonds, so a formally empty shell has one too.", "Energies are from the Fermi level, and states are counted down to −12 eV, or −17 for Y 4d, In 5s and In 5p. A shell may have gaps between its marks, so its centre is a mean and needn't be a level. Weight in a distant band can pull a mark far out, and the centre too.", "Densities of states are of both spins, and are converged to about 5%, except beside narrow peaks and in dips. Those at the Fermi level are averaged over about 0.1 eV, so beside a steep edge they take in its tail.", "The rest of the states lies in shells that aren't named, such as most elements' outer s, or in no orbital, as between the atoms. Most metals' empty p shells aren't projected on, so their neighbours' counts and shares take in part of that weight.", "The d shell of Y is wide enough to take in part of the neighbours' states, so its weight in the filled states and at the Fermi level can be too high.", "These states are calculated without spin–orbit coupling, which would split In 5p.", "The remaining notes are on the crystal's structure and ground state.", "r²SCAN puts the magnetic metals Cr, Fe and Co too low in energy beside many of their compounds, so one that has been made can seem unstable, most of all where that element is among its competing phases.", "r²SCAN can give a metal moments that are too large, or that the real one lacks, and can choose the wrong order."], "caution": "The crystal's structure or ground state is in some doubt; see the notes after the results.", "structure": {"cell": {"a": 7.641, "b": 3.595, "c": 9.48, "beta": 95.25}, "sites": [["Y", "2m", 0.2708, 0, 0.5605], ["Y", "2m", 0.327, 0, 0.1534], ["Co", "2n", 0.4391, 0.5, 0.3803], ["In", "1b", 0, 0.5, 0], ["In", "2n", 0.0535, 0.5, 0.3193], ["In", "2n", 0.3296, 0.5, 0.8502]], "relaxed_in": "r²SCAN", "starting_structure": "a calculated one from the Alexandria database"}, "values": {"filled_shells": {"Y 4d": {"electrons_per_atom": 2.2, "centre_eV": -1.96, "lower_mark_eV": -5.1, "upper_mark_eV": -0.4}, "Co 3d": {"electrons_per_atom": 7.8, "centre_eV": -2.0, "lower_mark_eV": -3.2, "upper_mark_eV": -0.8}, "In 5s": {"electrons_per_atom": 1.1, "centre_eV": -5.59, "lower_mark_eV": -7.7, "upper_mark_eV": -2.4}, "In 5p": {"electrons_per_atom": 2.2, "centre_eV": -2.31, "lower_mark_eV": -6.0, "upper_mark_eV": -0.5}}, "states_at_the_fermi_level_per_eV_per_atom": 0.52, "mean_states_per_eV_per_atom_in_ranges_from_the_fermi_level": {"−1.5 to 0 eV": 0.84, "−0.3 to 0 eV": 0.58, "0 to 0.3 eV": 0.53, "0 to 1.5 eV": 0.57}, "shares_at_the_fermi_level_percent": {"Y 4d": 39, "In 5p": 33, "Co 3d": 18, "In 5s": 3, "the rest": 8}, "states_at_the_fermi_level_per_eV_per_atom_of_its_element": {"Y 4d": 0.56, "Co 3d": 0.51, "In 5s": 0.034, "In 5p": 0.37}}, "ground_state": {"method": "r²SCAN", "program": "our DFT code", "energy_above_hull_meV_per_atom": 70, "magnetic_order": "ferromagnetic", "kind_of_order_is_decided_in_this_method": false}, "notes_on_the_results": {"notes": ["Within 1.5 eV of the Fermi level the density of states, per eV and atom and averaged over about 0.1 eV, is highest (1.15) at −1.15 eV. Within 1.5 eV of the Fermi level it is lowest (0.49) at +0.70 eV.", "The remaining notes are on the crystal's structure and ground state.", "The magnetic order is undecided, since the lowest states are too close to rank with confidence."]}, "run_times": {"this_property": ["Our DFT code, r²SCAN single point with density of states (11 atoms, 200 k-points, 1,134-point k-mesh for the density of states, spin-polarised): 1.7 min on 16 vCPUs (AMD EPYC)."]}}